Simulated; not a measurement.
{"material": "amorphous Si₇₈P₂₂ oxide", "nominal_atomic_percent": {"O": 67.85, "P": 7.07, "Si": 25.08}, "how_its_cells_were_made": "The learned potential PET-MAD-S 1.6 cooled 6 melts of about 100 atoms (starting temperature 4400 to 4500 K) at 96 to 99 K/ps, with its pressure corrected to DFT's, to 45% of their starting temperature, and then to 300 K in a few ps. VASP, in r²SCAN+rVV10 without spin, then relaxed each glass's atoms and volume at 0 K. Springs kept the hot anions from pairing. So fast a quench leaves more disorder than a real glass has, and the composition may really crystallise or unmix.", "cell": "Number 5 of 6. One cell's values scatter about the glass's.", "atoms_in_the_cell": {"O": 70, "P": 8, "Si": 25}, "structure": {"method": "A learned potential's quench, last relaxed in r²SCAN+rVV10 by our DFT code.", "cubic_cell_side_angstrom": 11.348, "positions_angstrom": {"O": [[6.49, 10.36, 8.05], [8.39, 0.4, 9.42], [7.59, 8.47, 3.63], [0.97, 9.01, 4.83], [5.59, 3.36, 7.29], [11.15, 7.17, 0.89], [1.36, 0.38, 1.36], [0.17, 0.2, 4.51], [9.95, 1.99, 3.8], [8.98, 11.16, 4.58], [3.65, 2.66, 10.07], [5.17, 8.09, 4.38], [8.96, 9.54, 8.08], [0.43, 0.23, 9.5], [4.36, 5.07, 8.94], [8.63, 6.13, 7.23], [11.01, 10.14, 0.13], [7.7, 2.69, 8.24], [10.14, 8.58, 3.37], [11.02, 5.47, 5.89], [6.24, 5.88, 3.69], [11.13, 10.33, 6.81], [1.92, 2.91, 0.65], [4.23, 3.6, 4.11], [3.71, 6.16, 4.0], [10.76, 4.37, 3.51], [6.52, 10.34, 4.97], [10.35, 11.28, 2.38], [2.07, 9.79, 10.56], [3.26, 2.02, 6.12], [5.44, 0.98, 9.08], [6.76, 1.34, 6.38], [5.83, 2.47, 2.41], [7.71, 3.64, 5.86], [0.67, 6.74, 3.67], [11.33, 9.02, 9.07], [8.82, 7.39, 10.78], [3.15, 0.44, 8.2], [7.57, 3.56, 1.16], [10.12, 2.97, 1.53], [10.2, 1.97, 8.32], [9.13, 6.64, 4.7], [4.03, 6.54, 10.92], [8.75, 6.75, 2.01], [3.68, 4.95, 6.36], [1.11, 1.5, 7.25], [9.51, 5.08, 0.15], [10.48, 7.83, 6.78], [5.97, 5.96, 7.12], [7.1, 8.11, 6.27], [1.78, 4.54, 4.6], [0.99, 9.33, 2.33], [2.32, 4.92, 10.32], [4.72, 11.05, 6.59], [6.41, 7.49, 11.35], [4.76, 7.22, 2.07], [3.97, 0.26, 11.14], [5.12, 1.04, 4.33], [7.53, 9.45, 10.28], [0.83, 2.45, 2.88], [4.3, 9.06, 0.35], [9.02, 2.67, 10.53], [1.03, 2.79, 9.55], [2.21, 11.05, 5.98], [2.64, 6.96, 8.82], [7.09, 7.39, 8.93], [4.35, 9.83, 9.2], [5.17, 4.41, 0.86], [3.32, 1.68, 2.56], [5.92, 2.13, 11.32]], "P": [[7.0, 2.82, 6.83], [10.76, 2.98, 2.91], [6.04, 3.25, 1.08], [3.27, 5.97, 9.67], [5.08, 6.75, 3.54], [2.57, 0.98, 6.88], [7.48, 7.91, 10.33], [10.11, 0.35, 3.87]], "Si": [[4.58, 2.21, 3.42], [7.82, 10.35, 8.88], [0.27, 10.55, 1.56], [1.93, 1.81, 1.8], [0.38, 1.6, 8.68], [3.64, 10.08, 10.62], [2.24, 3.3, 10.47], [10.48, 9.15, 7.7], [4.83, 7.57, 0.5], [6.61, 8.76, 4.86], [5.8, 0.28, 5.56], [0.55, 10.09, 10.12], [9.02, 3.62, 0.45], [0.79, 10.43, 5.56], [8.82, 1.92, 9.12], [4.91, 11.02, 8.21], [0.42, 5.36, 4.46], [9.73, 6.63, 0.69], [4.72, 1.51, 10.39], [4.88, 4.83, 7.41], [8.88, 7.56, 3.39], [9.8, 6.51, 6.16], [3.37, 4.76, 4.8], [7.21, 6.91, 7.34], [0.38, 8.33, 3.46]]}}, "density": {"method": "The volume that VASP's r²SCAN+rVV10 gave after the learned potential's quench.", "known_error": "It was 4% from the measured density (root mean square) in 45 oxide glasses and dense films.", "g_per_cm3": 2.35}, "thermal_conductivity": {"method": "Calculated by the harmonic theory of Allen and Feldman, in r²SCAN+rVV10 without spin, by our plane-wave PAW DFT code. That relaxed the cell's atoms again at its volume, to 0.003 eV/Å, and found its force constants by perturbation theory, at 500 eV and Γ. They were interpolated to 4×4×4 wavevectors, with the long-ranged forces of the Born charges. A mode's diffusivity sums its couplings to the others by the heat flux, and we gave that sum's delta function a Gaussian's standard deviation of 1.5 meV, which is four spacings of the lower half of the modes. The modes have Bose–Einstein statistics, and the structure is frozen at every temperature. Anharmonicity, the long free paths of sound waves, any electrons' heat and a film's interfaces are left out.", "known_error": "It usually reads low, and it failed its check on films. For about 55 bulk oxide glasses at room temperature, it gave a median 0.8 of the measured value, and 0.65 to 1.1 for eight in ten. About a quarter of those were measured as diffusivities, which we multiplied by our own heat capacities. For 19 oxide and nitride films the median was 0.8 too, but that range was 0.5 to 1.6, and it predicted the changes between one laboratory's films no better than assuming none. In–Zn and In–Ga–Zn oxides read 0.45 to 0.75, and no oxide of Hf or Zr could be checked. Other temperatures are nearly unchecked, and the cold values can be much lower still, as Si₃N₄'s was at 100 K.", "at_300_k_w_per_m_k": 0.961, "along_x_y_and_z_at_300_k_w_per_m_k": [0.932, 0.925, 1.03], "by_temperature_w_per_m_k": {"100 K": 0.494, "150 K": 0.677, "200 K": 0.803, "250 K": 0.894, "300 K": 0.961, "400 K": 1.05, "500 K": 1.11, "600 K": 1.15}}, "dielectric_response": {"method": "Perturbation theory in r²SCAN+rVV10 by our DFT code, on a shifted 2×2×2 mesh, with the ions' part from the harmonic modes at Γ. One soft mode can dominate that part in a cell.", "known_error": "These weren't themselves checked against measurements. In 356 oxide cells both constants were a median 2% above those of a method in VASP, whose static constant erred by about 25% against measured oxides. That one was 1.6 to 1.8 times too high for five of nine films with much La or Zr, and only 0.4 to 0.6 of the four highest measured constants, those of Nb₂O₅, SrTa₂O₆, LaLuO₃ and a bismuth borate.", "electronic_dielectric_constant": 2.22, "static_dielectric_constant": 4.48, "mean_born_charges_e": {"O": -1.6, "P": 3.49, "Si": 3.35}}, "run_times": ["r²SCAN+rVV10 relaxation, perturbation theory with a field and Allen–Feldman sums in our DFT code (103 atoms): 427 s on 16 vCPUs (AMD EPYC)."]}